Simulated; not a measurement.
{"material": "amorphous SiO₂/largely crystalline HfO₂ with an oxide layer of 75% Zr and 25% Pm", "family": "dipole layers between amorphous silica and largely crystalline hafnia", "design": {"dopant": "Zr", "codopant": "Pm", "share": 25}, "added_cations_1e14_per_cm2": {"Pm": 1.81, "Zr": 5.44}, "method": "Learned potentials made this structure. NEP89 quenched the two films, and PET-MAD relaxed them, and then, with every mass set to 25 u, melted the middle of the stack at 5000 K, held it at 3200 K for 4.5 ps, cooled it to 1400 K in 9 ps and then to 100 K, and relaxed it. r²SCAN in our DFT code at 500 eV (PAW, Γ point, dipole correction) then relaxed it for up to 12 steps, towards 0.12 eV/Å. Atoms tagged 0 stayed where the potentials put them, and those tagged 2 moved as one body. The undoped stacks' and crystalline oxides' values were calculated beforehand in our DFT code, with the same PAW files. A threshold shift is the vacuum step of a blank, which is the same stack with a layer of HfO₂, less this stack's. The learned potential is poor for open 4f shells, so it melted La in place of Pm, and only the DFT relaxation tells the two apart. There Pm is trivalent, with its 4f electrons held in the core, so their levels are left out of the gap.", "check_against_measurements": "This method missed its check: for six elements, differences between mean shifts were 0.32 V off, where 0.25 was allowed and predicting no change gives 0.44. That supports a large change's direction, and not its size. The other quantities are unchecked. No measured shift was compared for Pm. No measured shift was compared for Zr.", "limits": "There is no silicon channel, gate metal or fixed charge, and the layer was put at the interface by hand. The potentials have no explicit long-range electrostatics. PET-MAD's energies favour large dipoles more than r²SCAN's do, so it probably exaggerates differences between layers. The slab's free faces can set its gap. The melt's height is fixed by an assumed volume for each oxide, which the added thickness mostly repeats.", "note": "This is one small glass. Its step scatters from glass to glass by 0.6 to 1.2 V, depending on the layer, so only the mean of many is a prediction. A state's shares are as our DFT code divides it among the atoms, and another division would give other shares.", "caution": "Some of these results are doubtful; see the notes after them.", "zero_of_the_shifts": "The blank only adds HfO₂ to HfO₂, which should shift nothing, yet its vacuum step lies 0.26 ± 0.05 V from that of the stack with no layer, for an unknown cause. So the zero of these shifts is unsure by about that much, and those from the blank were mostly more negative than the measured ones. This layer's mean shift is negative from the blank and positive from the stack with no layer, so the calculation doesn't show which way it moves a threshold.", "threshold_shift_of_all_cells_V": {"mean": -0.224, "standard_error": 0.069, "cells": 126, "mean_from_the_stack_with_no_layer": 0.037}, "left_out_of_the_mean_because": "the gap was under 0.2 eV", "r2SCAN": {"vacuum_step_hafnia_less_silica_eV": -3.833, "slab_gap_eV": 0.032, "highest_filled_state_shares": {"O": 0.96, "Si": 0.04, "Hf": 0.0, "Zr": 0.0, "Pm": 0.0}, "lowest_empty_state_shares": {"O": 0.39, "Si": 0.0, "Hf": 0.24, "Zr": 0.36, "Pm": 0.0}, "threshold_shift_V": 2.042, "largest_force_left_eV_per_angstrom": 0.057, "dopants": {"Pm": {"effective_coordination_number": 4.44, "oxygen_bond_angstrom": 2.321, "share_of_its_oxygens_on_Si": 0.55, "share_of_its_oxygens_on_Hf": 0.64}, "Zr": {"effective_coordination_number": 5.66, "oxygen_bond_angstrom": 2.112, "share_of_its_oxygens_on_Si": 0.19, "share_of_its_oxygens_on_Hf": 0.81}}, "Si_O_Si_bridges": 42, "oxygens_on_one_Si": 12, "O_O_bonds": 0}, "structure_from_the_learned_potentials": {"cell_angstrom": [10.5, 10.5, 29.0], "elements": "O O Si O Si O Si O O O O Si O Si O O Si O O O O O O Si O O O O Si O O O Si Si Si O O Si O O Si O Si O O Si Si O O Si O Si Si O Si Si O O O O O O O O O O O Si O O Si Si Hf O O Hf O Hf Hf O O O O O O Hf O Hf O O O O O Hf Hf O Hf Hf O O Hf Hf O O Hf Hf Hf O O Hf O Hf O O O O O O Hf Hf O O O Hf O Hf O O O O O O O O O O O O Hf O O O Hf Hf O O Zr O O Zr O Zr O O O Pm Pm Zr Zr O O O Zr O O O O", "tags": "11100011000100101010111111001111011110100100110001010000101110011011010122222211221222221121222212211121121121211122221212121121112111112112112111111111111111111111111", "positions_angstrom": [[9.263, 6.285, 11.588], [4.241, 5.192, 10.135], [1.625, 7.764, 11.152], [10.055, 2.446, 8.915], [4.059, 4.326, 5.965], [10.076, 6.903, 7.756], [5.13, 5.418, 11.522], [0.923, 0.292, 13.415], [9.13, 8.247, 5.878], [6.52, 6.773, 7.719], [8.006, 0.011, 5.81], [4.502, 9.11, 10.708], [5.602, 4.932, 5.899], [1.937, 6.441, 5.657], [1.274, 7.301, 9.669], [5.473, 0.71, 6.547], [10.407, 6.227, 12.741], [7.048, 4.171, 7.951], [0.5, 8.784, 11.679], [9.766, 10.467, 7.663], [8.769, 0.616, 10.208], [5.45, 8.197, 9.756], [4.198, 0.02, 9.951], [3.384, 1.271, 9.399], [5.38, 3.955, 12.263], [8.667, 0.418, 12.769], [3.003, 5.303, 5.119], [2.064, 6.485, 7.282], [0.943, 1.888, 13.17], [8.963, 2.87, 11.679], [1.83, 3.881, 9.48], [10.143, 4.755, 13.368], [3.913, 1.186, 6.391], [8.288, 1.385, 11.526], [7.902, 7.137, 11.32], [6.717, 1.723, 11.841], [4.37, 6.311, 12.635], [9.46, 9.825, 6.173], [6.616, 6.117, 11.354], [7.665, 1.368, 8.004], [1.809, 9.397, 5.914], [8.005, 7.739, 9.812], [6.841, 5.403, 6.896], [6.835, 9.361, 7.923], [4.833, 0.348, 16.386], [0.937, 2.587, 9.956], [6.793, 7.977, 8.778], [0.389, 10.054, 5.389], [3.007, 0.001, 5.682], [6.321, 2.876, 12.965], [3.948, 2.685, 5.672], [3.462, 4.14, 9.092], [1.074, 7.456, 8.117], [0.328, 6.162, 5.352], [9.141, 1.09, 8.679], [9.542, 6.713, 6.23], [10.063, 2.42, 14.071], [3.537, 4.511, 7.445], [5.784, 1.96, 14.2], [7.632, 3.651, 13.667], [1.402, 6.438, 12.131], [3.166, 1.264, 7.837], [1.465, 8.93, 7.477], [0.887, 2.561, 11.692], [5.175, 9.492, 12.118], [2.218, 7.992, 5.152], [1.832, 1.231, 9.898], [9.159, 3.515, 13.156], [8.254, 5.712, 6.116], [4.105, 2.715, 9.628], [6.946, 0.243, 7.053], [2.591, 3.507, 15.278], [9.791, 8.856, 23.444], [2.787, 2.358, 21.875], [8.036, 4.762, 23.871], [8.04, 0.948, 22.356], [9.786, 2.36, 21.872], [4.538, 0.948, 22.359], [9.857, 7.714, 19.76], [9.699, 1.164, 18.26], [2.788, 7.606, 21.859], [1.039, 10.0, 23.876], [8.029, 8.985, 19.972], [8.042, 10.004, 23.877], [9.79, 5.079, 22.056], [6.29, 8.857, 23.448], [6.288, 10.333, 22.066], [1.041, 6.194, 22.339], [4.596, 3.764, 19.925], [8.031, 6.506, 16.336], [4.536, 10.004, 23.881], [4.526, 6.462, 20.152], [9.794, 7.606, 21.856], [2.79, 3.612, 23.457], [6.289, 3.615, 23.452], [8.037, 2.318, 23.828], [2.755, 2.715, 19.744], [9.788, 3.613, 23.454], [9.791, 10.333, 22.06], [4.746, 6.131, 16.4], [4.448, 5.238, 18.408], [9.91, 2.159, 16.344], [4.54, 2.316, 23.832], [2.769, 9.284, 17.962], [6.288, 7.809, 19.818], [1.039, 0.947, 22.354], [9.788, 2.603, 19.771], [1.04, 6.551, 20.234], [1.039, 7.558, 23.814], [8.045, 10.351, 18.549], [1.04, 4.756, 23.872], [2.714, 7.801, 19.702], [5.608, 8.052, 14.792], [4.582, 1.211, 20.169], [6.289, 5.08, 22.051], [8.042, 7.564, 23.81], [6.284, 2.359, 21.872], [2.791, 5.077, 22.058], [6.266, 7.412, 16.501], [8.04, 6.197, 22.337], [6.317, 1.114, 18.263], [4.541, 4.761, 23.873], [8.056, 6.434, 20.17], [2.789, 8.855, 23.447], [0.99, 1.25, 20.163], [4.452, 10.476, 18.445], [1.035, 2.313, 23.829], [6.199, 3.738, 17.831], [4.579, 8.962, 19.8], [8.021, 1.166, 20.18], [6.291, 7.61, 21.858], [6.328, 6.347, 18.375], [0.806, 6.411, 16.331], [9.144, 9.252, 15.119], [9.78, 6.261, 18.318], [0.916, 3.761, 19.66], [4.543, 7.563, 23.81], [0.994, 9.017, 19.827], [6.241, 2.569, 19.752], [2.789, 10.331, 22.063], [9.659, 8.969, 17.919], [2.813, 1.253, 18.339], [4.54, 6.196, 22.337], [9.843, 9.295, 13.186], [2.807, 4.982, 14.72], [3.105, 8.371, 11.093], [3.797, 6.724, 14.481], [0.801, 0.629, 16.419], [1.196, 3.498, 16.221], [5.845, 2.146, 16.296], [7.961, 1.773, 16.147], [9.75, 7.584, 16.137], [8.002, 8.358, 12.422], [10.165, 7.306, 13.94], [8.018, 3.731, 19.866], [2.711, 10.432, 15.213], [6.543, 9.936, 13.661], [1.108, 5.078, 17.782], [1.105, 0.01, 18.434], [2.749, 6.44, 18.259], [6.449, 8.969, 17.886], [2.884, 3.997, 18.139], [8.066, 5.151, 18.424], [2.222, 2.387, 14.073], [2.708, 8.322, 14.663], [9.576, 3.72, 17.719], [3.946, 2.911, 15.95]]}, "structure_after_r2SCAN": {"cell_angstrom": [10.5, 10.5, 29.0], "elements": "O O Si O Si O Si O O O O Si O Si O O Si O O O O O O Si O O O O Si O O O Si Si Si O O Si O O Si O Si O O Si Si O O Si O Si Si O Si Si O O O O O O O O O O O Si O O Si Si Hf O O Hf O Hf Hf O O O O O O Hf O Hf O O O O O Hf Hf O Hf Hf O O Hf Hf O O Hf Hf Hf O O Hf O Hf O O O O O O Hf Hf O O O Hf O Hf O O O O O O O O O O O O Hf O O O Hf Hf O O Zr O O Zr O Zr O O O Pm Pm Zr Zr O O O Zr O O O O", "tags": "11100011000100101010111111001111011110100100110001010000101110011011010122222211221222221121222212211121121121211122221212121121112111112112112111111111111111111111111", "positions_angstrom": [[9.247, 6.303, 11.496], [4.21, 5.247, 10.043], [1.599, 7.802, 11.111], [10.055, 2.446, 8.915], [4.059, 4.326, 5.965], [10.076, 6.903, 7.756], [5.101, 5.449, 11.398], [0.786, 0.319, 13.193], [9.13, 8.247, 5.878], [6.52, 6.773, 7.719], [8.006, 0.011, 5.81], [4.483, 9.156, 10.69], [5.602, 4.932, 5.899], [1.937, 6.441, 5.657], [1.303, 7.248, 9.66], [5.473, 0.71, 6.547], [10.37, 6.249, 12.65], [7.048, 4.171, 7.951], [0.391, 8.769, 11.571], [9.766, 10.467, 7.663], [8.8, 0.559, 10.19], [5.47, 8.209, 9.812], [4.215, 0.038, 9.892], [3.394, 1.298, 9.388], [5.251, 3.995, 12.181], [8.476, 0.477, 12.694], [3.003, 5.303, 5.119], [2.064, 6.485, 7.282], [0.85, 1.912, 12.975], [8.888, 2.89, 11.522], [1.832, 3.902, 9.404], [10.04, 4.792, 13.292], [3.913, 1.186, 6.391], [8.189, 1.414, 11.39], [7.868, 7.124, 11.238], [6.624, 1.812, 11.546], [4.336, 6.388, 12.466], [9.46, 9.825, 6.173], [6.619, 6.076, 11.298], [7.665, 1.368, 8.004], [1.809, 9.397, 5.914], [8.031, 7.755, 9.767], [6.841, 5.403, 6.896], [6.835, 9.361, 7.923], [4.676, 0.351, 16.005], [0.94, 2.62, 9.866], [6.793, 7.977, 8.778], [0.389, 10.054, 5.389], [3.007, 0.001, 5.682], [6.232, 2.876, 12.731], [3.948, 2.685, 5.672], [3.465, 4.148, 9.047], [1.074, 7.456, 8.117], [0.328, 6.162, 5.352], [9.141, 1.09, 8.679], [9.542, 6.713, 6.23], [9.976, 2.439, 13.868], [3.537, 4.511, 7.445], [5.729, 1.882, 13.923], [7.532, 3.65, 13.485], [1.396, 6.49, 12.134], [3.166, 1.264, 7.837], [1.465, 8.93, 7.477], [0.803, 2.678, 11.571], [5.081, 9.618, 12.105], [2.218, 7.992, 5.152], [1.849, 1.268, 9.914], [9.066, 3.56, 12.974], [8.254, 5.712, 6.116], [4.1, 2.741, 9.638], [6.946, 0.243, 7.053], [2.505, 3.518, 15.015], [9.658, 8.909, 23.045], [2.655, 2.412, 21.476], [7.904, 4.816, 23.472], [7.907, 1.002, 21.956], [9.653, 2.414, 21.473], [4.406, 1.002, 21.96], [9.731, 7.764, 19.37], [9.601, 1.177, 17.924], [2.655, 7.66, 21.46], [0.906, 10.054, 23.477], [7.906, 9.043, 19.583], [7.91, 10.058, 23.477], [9.657, 5.132, 21.657], [6.157, 8.911, 23.049], [6.155, 10.387, 21.667], [0.908, 6.248, 21.94], [4.482, 3.8, 19.556], [7.912, 6.424, 15.982], [4.403, 10.057, 23.482], [4.392, 6.506, 19.778], [9.662, 7.66, 21.457], [2.657, 3.665, 23.058], [6.156, 3.668, 23.053], [7.904, 2.372, 23.429], [2.635, 2.736, 19.349], [9.655, 3.666, 23.055], [9.658, 10.386, 21.661], [4.627, 6.131, 16.056], [4.325, 5.269, 18.036], [9.806, 2.143, 16.023], [4.408, 2.37, 23.433], [2.634, 9.303, 17.6], [6.186, 7.855, 19.412], [0.906, 1.001, 21.955], [9.656, 2.654, 19.38], [0.912, 6.572, 19.829], [0.906, 7.612, 23.415], [7.922, 10.4, 18.135], [0.907, 4.81, 23.473], [2.605, 7.844, 19.3], [5.414, 8.132, 14.548], [4.426, 1.251, 19.789], [6.156, 5.133, 21.652], [7.909, 7.618, 23.411], [6.152, 2.413, 21.472], [2.658, 5.13, 21.659], [6.173, 7.379, 16.13], [7.907, 6.251, 21.938], [6.166, 1.112, 17.905], [4.408, 4.814, 23.473], [7.936, 6.482, 19.794], [2.656, 8.909, 23.047], [0.879, 1.285, 19.796], [4.296, 10.512, 18.051], [0.902, 2.367, 23.43], [6.125, 3.759, 17.473], [4.473, 8.995, 19.394], [7.886, 1.204, 19.786], [6.158, 7.663, 21.459], [6.195, 6.367, 18.025], [0.72, 6.422, 16.003], [8.787, 9.206, 14.904], [9.635, 6.334, 17.92], [0.795, 3.787, 19.3], [4.41, 7.617, 23.411], [0.884, 9.043, 19.488], [6.122, 2.61, 19.355], [2.656, 10.385, 21.664], [9.588, 9.018, 17.59], [2.672, 1.283, 17.938], [4.407, 6.249, 21.938], [9.679, 9.329, 12.999], [2.663, 4.987, 14.433], [3.051, 8.467, 11.086], [3.587, 6.775, 14.225], [0.685, 0.604, 16.06], [1.107, 3.494, 15.947], [5.741, 2.15, 15.971], [7.863, 1.681, 15.892], [9.606, 7.561, 15.872], [7.891, 8.368, 12.324], [10.063, 7.368, 13.795], [7.888, 3.76, 19.519], [2.589, 10.459, 14.871], [6.498, 9.946, 13.596], [0.988, 5.112, 17.441], [0.969, 0.018, 18.075], [2.647, 6.482, 17.876], [6.378, 8.959, 17.485], [2.763, 4.039, 17.79], [7.934, 5.16, 18.035], [2.161, 2.338, 13.869], [2.485, 8.375, 14.411], [9.438, 3.738, 17.365], [3.896, 2.989, 15.669]]}, "notes_on_the_results": {"known_limit": "Where our DFT code holds a lanthanide's 4f shell in the core, it uses pslibrary's PAW files with an added f projector. That projector was set by agreement with VASP, so a repeat in VASP isn't wholly independent. "}, "run_times": ["melt and quench of 2 cells with the learned potential PET-MAD, 64 runs (167 atoms): 2,367 to 5,759 s each on 4 vCPUs (AMD EPYC, Intel Xeon).", "r²SCAN relaxation in our DFT code, 127 runs (167 atoms): 127 to 958 s each on 16 vCPUs (AMD EPYC, Intel Xeon).", "HSE06 single point in our DFT code, 4 runs (167 atoms): 510 to 1,216 s each on 16 vCPUs (AMD EPYC, Intel Xeon)."]}